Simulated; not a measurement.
{"formula": "RbTl2PbBr5", "space_group": "Immm", "property": "refractive index and optical absorption", "method": {"name": "r²SCAN with spin–orbit coupling, by independent particles, with the shift that would give HSE06's gap without the coupling, and without excitons, local fields or phonons", "program": "dft", "known_error": "In our tests it missed 15 measured gaps of compounds of Tl, Pb or Bi by 0.4 eV on average, mostly too low, and eight refractive indices were 4% too high."}, "notes": ["Each transition is smeared by 0.1 eV, which limits how well an onset is placed.", "In our tests on five halides of Tl or Pb, HSE06's gap with the coupling was 0.4 to 1.0 eV narrower than the measured one.", "The remaining notes are on the crystal's structure and ground state.", "Without spin–orbit coupling, the gap in r²SCAN+rVV10 of a halide of Tl or Pb is typically about 10% too narrow.", "With spin–orbit coupling a gap in r²SCAN+rVV10 is usually too narrow, so it needn't be nearer the real one than the gap without."], "values": {"refractive_index_at_long_wavelengths": 2.11, "electronic_permittivity": 4.46, "refractive_index_at_589_nm": 2.33, "refractive_index_at_589_nm_by_polarisation": {"along a": 2.38, "along b": 2.23, "along c": 2.38}, "birefringence_at_long_wavelengths": 0.119, "birefringence_at_589_nm": 0.148, "abbe_number": null, "onset_of_direct_absorption_at_1_per_μm_eV": 2.36, "onset_above_band_gap_eV": 0.0, "onset_of_direct_absorption_at_10_per_μm_eV": 2.73, "direct_absorption_at_589_nm_per_μm": 0, "efficiency_of_an_ideal_solar_cell_0.5_μm_thick_by_direct_absorption_percent": 15.0}, "structure": {"cell": {"a": 5.682, "b": 7.863, "c": 16.048}, "sites": [["Rb", "2a", 0, 0, 0], ["Tl", "4j", 0.5, 0, 0.2929], ["Pb", "2c", 0.5, 0.5, 0], ["Br", "2d", 0.5, 0, 0.5], ["Br", "8l", 0, 0.2567, 0.3631]], "relaxed_in": "r²SCAN+rVV10", "starting_structure": "a calculated one from the Alexandria database"}, "ground_state": {"method": "r²SCAN+rVV10", "program": "dft", "energy_above_hull_meV_per_atom": 103, "magnetic_order": "none"}, "notes_on_the_results": {"notes": ["Every transition is moved up by 0.28 eV, which without the coupling would make the least direct gap 3.09 eV, as in HSE06. The coupling narrows r²SCAN's least direct gap by 0.73 eV, to 2.07 eV, which the shift makes 2.36 eV. It narrows r²SCAN's band gap by 0.73 eV, and the same change turns the 3.09 eV in HSE06 into 2.36 eV.", "The polarisations' onsets lie close together: their spread, from where one reaches 1 per μm to where all do, is 0.06 eV.", "Up to 9 eV, the mean ε₂, smoothed by 0.1 eV, has peaks of 1.8 at 2.8 eV and 5.5 at 4.8 eV.", "The mean index rises by 0.2885 from 656 to 486 nm, for an Abbe number of 4.6, which doesn't count, since the crystal absorbs at or near those wavelengths.", "Sunlight (AM1.5G) offers 8.1 mA/cm² above the band gap of 2.36 eV, of which a film 500 nm thick on a mirror, with no reflection at its front, absorbs 7.9. With only the radiative loss of a perfect absorber with that gap, a film's efficiency would be 15.0%.", "Without the coupling, by the same functional and shift, absorption would reach 1 per μm at 3.09 eV, which is at its band gap of 3.09 eV; the spread between polarisations would be 0.45 eV; the index at 589 nm would be 2.17; the Abbe number would be 10.3; a film's efficiency would be 3.5%."]}, "run_times": {"this_property": ["r²SCAN single point, 2 runs (9 atoms): 12 s (24 k-points) and 20 s (120 k-points) on 4 vCPUs (Intel Xeon).", "r²SCAN single point with band energies, 3 runs (9 atoms, 24 k-points): from 15 s (bands at 15 k-points) to 25 s (bands at 48 k-points) on 4 vCPUs (Intel Xeon), summing to 57 s.", "HSE06 single point with band energies (9 atoms, 32 k-points, bands at 3 k-points): 27 s on 16 vCPUs (Intel Xeon).", "r²SCAN+SOC single point with band energies (9 atoms, 24 k-points, with a search for the band edges over many further k-points): 14 s on 16 vCPUs (Intel Xeon).", "r²SCAN+SOC single point with independent-particle optics (9 atoms, 72 k-points, 1,944-point k-mesh for the optics, 206 bands): 8.6 min on 16 vCPUs (Intel Xeon).", "r²SCAN single point with independent-particle optics (9 atoms, 72 k-points, 1,944-point k-mesh for the optics, 103 bands): 45 s on 16 vCPUs (Intel Xeon).", "r²SCAN single point with independent-particle optics (9 atoms, 48 k-points, 103 bands, k·p interpolation between the k-points): 1.7 min on 4 vCPUs (Intel Xeon).", "Together these used 2.9 vCPU-hours."]}}